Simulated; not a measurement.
{"formula": "RbZn2(BO3)Br2", "space_group": "R32", "property": "Bader charges", "method": {"name": "r²SCAN, with Bader's analysis of the density", "program": "our DFT code", "known_error": "In our tests on over 100 crystals, our DFT code's and VASP's mean charges of an element differed by 0.01 e in the median, and by about 0.3 e at most, in perchlorates, where our DFT code's match a calculation with all the electrons."}, "notes": ["A Bader charge is not an oxidation state: in a salt it's usually smaller, and in an alloy it also counts how the atoms share the space.", "Our own script averages the atoms' charges, and gives any maximum of the density on a bond between two like atoms of a non-metal or metalloid to those atoms.", "The remaining notes are on the crystal's structure and ground state.", "The gap in r²SCAN is typically 20 to 30% too narrow, by our tests."], "values": {"mean_charges_e": {"Rb": 0.85, "Zn": 1.3, "B": 2.42, "O": -1.49, "Br": -0.7}, "mean_basin_volumes_Å3": {"Rb": 29.6, "Zn": 11.7, "B": 1.7, "O": 16.8, "Br": 45.7}}, "structure": {"cell": {"a": 4.986, "c": 29.466}, "sites": [["Rb", "3a", 0, 0, 0], ["Zn", "6c", 0, 0, 0.1902], ["B", "3b", 0, 0, 0.5], ["O", "9e", 0.2759, 0, 0.5], ["Br", "6c", 0, 0, 0.2717]], "relaxed_in": "r²SCAN", "starting_structure": "a calculated one from the Open Quantum Materials Database"}, "ground_state": {"method": "r²SCAN", "program": "our DFT code", "energy_above_hull_meV_per_atom": 0, "magnetic_order": "none"}, "notes_on_the_results": {"notes": ["The basins leave out 7% of the cell, where the density is under 0.001 electrons per bohr³."]}, "run_times": {"this_property": ["Our DFT code, r²SCAN single point with Bader charges (9 atoms, 242 k-points): 17 s on 4 vCPUs (AMD EPYC)."]}}